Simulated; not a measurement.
{"formula": "Cs2TlVOF5", "space_group": "I4mm", "property": "electric field gradients and quadrupole couplings", "method": {"name": "r²SCAN+U (U = 1 eV on V)", "program": "dft", "known_error": "In our tests on 74 crystals, none a known magnet or with a U, 83 quadrupole couplings lay typically 10% from the measured ones, but small ones can be far off, and in four salts with nearly degenerate d orbitals Fe's Mössbauer splittings were mostly 1.6 to 3 times too large."}, "notes": ["The gradients are for atoms at rest. Vzz is the tensor's principal value of largest size. A coupling is the size of eQVzz/h, for the isotope's tabulated quadrupole moment Q (Stone, IAEA, INDC(NDS)-0833, 2021). A site's number counts its element's sites in the structure's order.", "Spin–orbit coupling is left out, which can move the gradients at and beside Tl. In our tests it moved some heavy elements' by next to nothing, and Bi's in Bi₂Se₃ by over half.", "We haven't compared a gradient at Tl with measurement, so the known error doesn't cover it.", "The gradients are those of the magnetic state, whose order, uneven filling of the orbitals or slight distortion can give a site a gradient or an asymmetry that the structure's symmetry forbids. Where it makes a site's atoms differ, the largest is given. An NQR line leaves out the hyperfine field of that order, which would split it.", "The remaining notes are on the crystal's structure and ground state.", "In our tests on five chlorides and bromides, the gap in r²SCAN with a U was up to 1.5 eV too narrow. We have tested no fluoride, whose gap may be several eV too narrow.", "r²SCAN+U can choose the wrong magnetic order, or give one to a crystal that really has none.", "A U can give moments to a compound with one d electron that really has none, as it does the metal SrVO₃, and VO₂, whose ions really pair."], "caution": "The crystal's structure or ground state is in some doubt; see the notes after the results.", "structure": {"cell": {"a": 6.519, "c": 9.096}, "sites": [["Cs", "4b", 0, 0.5, 0], ["Tl", "2a", 0, 0, 0.2506], ["V", "2a", 0, 0, 0.7631], ["O", "2a", 0, 0, 0.9438], ["F", "2a", 0, 0, 0.5397], ["F", "8c", 0.2096, 0.2096, 0.7392]], "relaxed_in": "r²SCAN+U (U = 1 eV on V)", "starting_structure": "a calculated one from the Open Quantum Materials Database"}, "values": {"sites": {"Cs": {"Vzz_1e21_V_per_m2": -1.04, "asymmetry": 0.49, "isotope": "133Cs", "quadrupole_coupling_size_MHz": 0.086, "highest_NQR_line_MHz": 0.018}, "Tl": {"Vzz_1e21_V_per_m2": -4.06, "asymmetry": 0.0}, "V": {"Vzz_1e21_V_per_m2": 1.1, "asymmetry": 0.0, "Vzz_axis": "along c (towards a neighbouring O)", "isotope": "51V", "quadrupole_coupling_size_MHz": 1.38, "highest_NQR_line_MHz": 0.295}, "O": {"Vzz_1e21_V_per_m2": -1.67, "asymmetry": 0.0, "isotope": "17O", "quadrupole_coupling_size_MHz": 1.03, "highest_NQR_line_MHz": 0.31}, "F1": {"Vzz_1e21_V_per_m2": 4.73, "asymmetry": 0.0}, "F2": {"Vzz_1e21_V_per_m2": 7.53, "asymmetry": 0.06}}}, "ground_state": {"method": "r²SCAN+U", "program": "dft", "energy_above_hull_meV_per_atom": 0, "magnetic_order": "ferromagnetic", "kind_of_order_is_decided_in_this_method": false}, "notes_on_the_results": {"notes": ["By Löwdin's projections, V's d orbitals hold 3.09 electrons, and dxy + dx²−y² − (dxz + dyz)/2 − dz² is +0.35, with z along the axis of Vzz. These counts move charge from anions to cations, so they compare only between sites with like neighbours, and to about 0.03 electron. A positive imbalance makes Vzz more positive, but uneven p orbitals, which aren't counted, often outweigh it.", "The remaining notes are on the crystal's structure and ground state.", "The magnetic order is undecided, since the lowest states are too close to rank with confidence.", "The electrons with a U may settle in several states, and this is the lowest that a search found in this cell."]}, "run_times": {"this_property": ["r²SCAN+U single point with electric field gradients (10 atoms, 6×6×6 k-mesh, spin-polarised): 65 s on 4 vCPUs (Intel Xeon).", "r²SCAN+U single point (10 atoms, 6×6×6 k-mesh, spin-polarised): 70 s on 4 vCPUs (Intel Xeon).", "Together these used 9.0 vCPU-minutes."]}}